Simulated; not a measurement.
{"material": "amorphous SiO₂/largely crystalline HfO₂ with an oxide layer of 50% Dy and 50% Ti", "family": "dipole layers between amorphous silica and largely crystalline hafnia", "design": {"dopant": "Dy", "codopant": "Ti", "share": 50}, "added_cations_1e14_per_cm2": {"Dy": 3.63, "Ti": 3.63}, "method": "Learned potentials made this structure. NEP89 quenched the two films, and PET-MAD relaxed them, and then, with every mass set to 25 u, melted the middle of the stack at 5000 K, held it at 3200 K for 4.5 ps, cooled it to 1400 K in 9 ps and then to 100 K, and relaxed it. r²SCAN in our DFT code at 500 eV (PAW, Γ point, dipole correction) then relaxed it for up to 12 steps, towards 0.12 eV/Å. Atoms tagged 0 stayed where the potentials put them, and those tagged 2 moved as one body. The undoped stacks' and crystalline oxides' values were calculated beforehand in our DFT code, with the same PAW files. A threshold shift is the vacuum step of a blank, which is the same stack with a layer of HfO₂, less this stack's. The learned potential is poor for open 4f shells, so it melted Y in place of Dy, and only the DFT relaxation tells the two apart. There Dy is trivalent, with its 4f electrons held in the core, so their levels are left out of the gap.", "check_against_measurements": "This method missed its check: for six elements, differences between mean shifts were 0.32 V off, where 0.25 was allowed and predicting no change gives 0.44. That supports a large change's direction, and not its size. The other quantities are unchecked. Measured with Dy alone, in other stacks: about −0.25 V from a 1 nm cap, of which an unknown share reached the interface (Van Elshocht et al., Journal of Vacuum Science and Technology B 27, 209, 2009). Measured with Ti alone, in other stacks: about +0.25 V for 1 nm of its oxide (Maeng et al., Applied Physics Letters 96, 082905, 2010).", "limits": "There is no silicon channel, gate metal or fixed charge, and the layer was put at the interface by hand. The potentials have no explicit long-range electrostatics. PET-MAD's energies favour large dipoles more than r²SCAN's do, so it probably exaggerates differences between layers. The slab's free faces can set its gap. The melt's height is fixed by an assumed volume for each oxide, which the added thickness mostly repeats.", "note": "This is one small glass. Its step scatters from glass to glass by 0.6 to 1.2 V, depending on the layer, so only the mean of many is a prediction. A state's shares are as our DFT code divides it among the atoms, and another division would give other shares.", "caution": "Some of these results are doubtful; see the notes after them.", "zero_of_the_shifts": "The blank only adds HfO₂ to HfO₂, which should shift nothing, yet its vacuum step lies 0.26 ± 0.05 V from that of the stack with no layer, for an unknown cause. So the zero of these shifts is unsure by about that much, and those from the blank were mostly more negative than the measured ones. This layer's mean shift is negative from the blank and positive from the stack with no layer, so the calculation doesn't show which way it moves a threshold.", "threshold_shift_of_all_cells_V": {"mean": -0.219, "standard_error": 0.068, "cells": 127, "mean_from_the_stack_with_no_layer": 0.053}, "r2SCAN": {"vacuum_step_hafnia_less_silica_eV": -1.722, "slab_gap_eV": 3.317, "highest_filled_state_shares": {"O": 0.94, "Si": 0.01, "Hf": 0.01, "Ti": 0.02, "Dy": 0.02}, "lowest_empty_state_shares": {"O": 0.19, "Si": 0.02, "Hf": 0.0, "Ti": 0.79, "Dy": 0.0}, "threshold_shift_V": 0.042, "largest_force_left_eV_per_angstrom": 2.342, "dopants": {"Dy": {"effective_coordination_number": 5.66, "oxygen_bond_angstrom": 2.278, "share_of_its_oxygens_on_Si": 0.32, "share_of_its_oxygens_on_Hf": 0.53}, "Ti": {"effective_coordination_number": 4.6, "oxygen_bond_angstrom": 1.899, "share_of_its_oxygens_on_Si": 0.47, "share_of_its_oxygens_on_Hf": 0.29}}, "Si_O_Si_bridges": 43, "oxygens_on_one_Si": 10, "O_O_bonds": 0}, "structure_from_the_learned_potentials": {"cell_angstrom": [10.5, 10.5, 29.0], "elements": "O O Si O O Si O Si Si O O O Si O O O O O O O O O O Si O O O O O Si Si O Si Si O O O O Si O O O O Si Si O Si Si Si O O Si Si O Si O O O Si O O O Si O Si O O Si O O O Si O O Hf O O O Hf O Hf O O O O O O Hf O O Hf O O O O O Hf O Hf O Hf O Hf O Hf Hf O Hf Hf Hf O Hf O O Hf O O Hf O Hf O Hf O O O O O O O O Hf Hf O Hf O O O O Hf O Hf O O O Ti O O Dy O O Dy Ti O O O Ti O O Dy O O Dy Ti O O O", "tags": "1011100100000111101111000110011001011110001000101000001011010010000110101212212112111221121111211222112222122221212121221122122111121112222112121111111111111111111111", "positions_angstrom": [[6.856, 7.604, 11.544], [4.267, 9.809, 8.908], [3.267, 1.097, 12.193], [0.091, 6.239, 14.541], [2.832, 10.114, 12.874], [1.011, 0.326, 6.86], [6.202, 9.382, 6.987], [9.209, 9.569, 12.614], [4.406, 6.244, 7.329], [1.91, 1.123, 5.759], [3.037, 5.492, 7.72], [6.726, 3.792, 5.3], [10.164, 8.204, 6.748], [1.12, 6.443, 10.089], [1.87, 3.983, 14.313], [4.72, 1.4, 12.782], [0.322, 9.765, 12.476], [7.624, 4.59, 7.718], [2.052, 9.145, 10.475], [8.593, 7.554, 16.186], [3.297, 0.848, 16.196], [3.096, 0.935, 10.55], [8.337, 10.475, 7.978], [10.288, 6.881, 9.289], [7.386, 8.302, 9.026], [2.014, 4.028, 9.501], [8.638, 9.468, 11.087], [5.408, 3.419, 7.581], [9.9, 5.67, 8.283], [1.751, 9.153, 12.072], [6.099, 7.956, 12.926], [10.489, 1.35, 7.566], [3.357, 1.663, 6.286], [1.795, 5.103, 10.694], [8.288, 2.269, 6.646], [0.894, 4.364, 11.809], [3.13, 5.606, 11.499], [1.88, 7.508, 15.968], [7.973, 8.111, 10.514], [9.252, 4.658, 5.796], [2.946, 2.609, 7.567], [0.332, 9.541, 6.135], [6.114, 9.487, 13.446], [2.288, 4.052, 7.895], [7.985, 3.82, 6.328], [8.599, 2.178, 9.282], [7.663, 2.642, 10.557], [4.647, 9.438, 7.367], [2.798, 10.221, 9.485], [0.233, 6.815, 6.113], [1.908, 10.267, 8.085], [6.268, 4.406, 8.571], [8.918, 1.454, 7.884], [4.84, 5.424, 5.963], [1.104, 3.349, 13.054], [10.433, 8.205, 8.362], [1.985, 7.69, 12.714], [6.521, 3.682, 9.972], [7.622, 9.087, 7.641], [9.14, 7.0, 10.405], [4.16, 0.255, 6.514], [5.475, 5.844, 8.538], [8.618, 3.537, 13.24], [4.175, 7.852, 7.12], [10.364, 5.351, 6.751], [8.543, 8.26, 6.588], [1.026, 4.237, 6.894], [3.266, 6.658, 12.73], [4.578, 7.56, 12.557], [4.233, 2.712, 5.37], [7.001, 1.44, 11.416], [5.255, 3.833, 5.985], [0.124, 9.64, 18.038], [6.621, 0.85, 23.64], [6.824, 2.428, 19.552], [6.624, 4.349, 23.65], [1.37, 0.848, 23.641], [0.238, 7.92, 20.062], [2.665, 9.59, 23.272], [2.792, 0.733, 19.637], [6.856, 6.19, 19.52], [9.391, 2.598, 21.881], [8.054, 0.761, 19.764], [0.572, 2.371, 17.939], [2.05, 2.085, 12.638], [9.062, 7.85, 23.693], [6.669, 6.096, 21.688], [4.168, 4.506, 18.361], [5.776, 4.305, 19.852], [6.666, 9.6, 21.683], [1.644, 6.242, 19.613], [0.274, 0.884, 20.037], [5.51, 7.847, 19.966], [3.785, 4.391, 16.381], [6.67, 2.606, 21.686], [0.288, 4.353, 19.925], [9.933, 4.403, 18.109], [1.418, 6.094, 21.688], [2.668, 2.594, 23.274], [6.622, 7.851, 23.642], [6.876, 9.644, 19.504], [8.014, 7.919, 19.581], [7.917, 9.596, 23.267], [4.138, 9.592, 21.881], [0.004, 0.848, 22.167], [7.918, 2.596, 23.271], [8.634, 1.802, 16.596], [7.918, 6.097, 23.274], [2.666, 6.092, 23.276], [0.003, 7.847, 22.168], [3.811, 7.844, 23.698], [4.162, 0.747, 18.061], [3.816, 4.342, 23.7], [0.275, 6.375, 18.137], [5.252, 7.844, 22.171], [8.119, 9.719, 17.741], [4.14, 6.094, 21.888], [9.44, 0.933, 18.261], [1.37, 7.844, 23.644], [0.007, 4.347, 22.171], [5.92, 2.082, 17.751], [1.546, 9.573, 19.531], [9.062, 0.844, 23.692], [9.389, 9.598, 21.875], [2.962, 9.43, 17.828], [3.81, 0.839, 23.694], [1.42, 2.604, 21.687], [3.289, 2.647, 18.198], [0.858, 4.55, 16.608], [5.483, 0.824, 20.011], [4.229, 7.885, 18.301], [5.257, 4.346, 22.175], [2.784, 4.404, 19.857], [1.742, 2.52, 19.622], [7.44, 2.598, 13.919], [4.143, 2.596, 21.887], [1.416, 9.595, 21.684], [9.066, 4.345, 23.694], [5.252, 0.844, 22.168], [5.542, 9.632, 17.974], [9.414, 7.9, 18.09], [1.373, 4.346, 23.649], [2.798, 7.949, 19.858], [9.39, 6.097, 21.884], [7.017, 2.372, 16.008], [8.994, 8.126, 13.348], [6.267, 0.804, 15.252], [6.797, 9.229, 15.826], [3.359, 6.065, 14.229], [6.657, 4.125, 16.008], [3.033, 9.21, 15.466], [8.854, 6.713, 14.463], [8.572, 3.027, 18.854], [5.586, 6.161, 17.928], [8.399, 5.04, 13.795], [1.604, 5.839, 15.383], [10.111, 2.924, 13.559], [6.642, 7.122, 14.243], [5.301, 5.774, 15.545], [8.416, 0.184, 13.426], [8.51, 3.516, 11.618], [2.232, 2.824, 16.15], [6.6, 0.942, 13.187], [3.083, 6.198, 18.139], [4.77, 8.067, 16.127], [8.373, 5.69, 18.394]]}, "structure_after_r2SCAN": {"cell_angstrom": [10.5, 10.5, 29.0], "elements": "O O Si O O Si O Si Si O O O Si O O O O O O O O O O Si O O O O O Si Si O Si Si O O O O Si O O O O Si Si O Si Si Si O O Si Si O Si O O O Si O O O Si O Si O O Si O O O Si O O Hf O O O Hf O Hf O O O O O O Hf O O Hf O O O O O Hf O Hf O Hf O Hf O Hf Hf O Hf Hf Hf O Hf O O Hf O O Hf O Hf O Hf O O O O O O O O Hf Hf O Hf O O O O Hf O Hf O O O Ti O O Dy O O Dy Ti O O O Ti O O Dy O O Dy Ti O O O", "tags": "1011100100000111101111000110011001011110001000101000001011010010000110101212212112111221121111211222112222122221212121221122122111121112222112121111111111111111111111", "positions_angstrom": [[6.773, 7.62, 11.409], [4.267, 9.809, 8.908], [3.147, 1.239, 12.104], [-0.259, 5.763, 15.137], [2.814, 10.24, 12.788], [1.011, 0.326, 6.86], [6.202, 9.382, 6.987], [9.278, 9.422, 12.697], [4.406, 6.244, 7.329], [1.91, 1.123, 5.759], [3.037, 5.492, 7.72], [6.726, 3.792, 5.3], [10.164, 8.204, 6.748], [1.148, 6.482, 10.054], [1.655, 4.252, 14.222], [4.601, 1.642, 12.651], [0.32, 9.93, 12.446], [7.624, 4.59, 7.718], [2.059, 9.187, 10.459], [8.53, 7.672, 15.937], [3.454, 0.871, 15.783], [2.99, 1.036, 10.478], [8.337, 10.475, 7.978], [10.288, 6.881, 9.289], [7.386, 8.302, 9.026], [2.035, 4.04, 9.507], [8.632, 9.433, 11.19], [5.408, 3.419, 7.581], [9.9, 5.67, 8.283], [1.719, 9.244, 12.036], [6.029, 8.052, 12.752], [10.489, 1.35, 7.566], [3.357, 1.663, 6.286], [1.734, 5.114, 10.68], [8.288, 2.269, 6.646], [0.704, 4.387, 11.682], [2.99, 5.547, 11.642], [1.574, 7.935, 15.585], [7.987, 8.124, 10.5], [9.252, 4.658, 5.796], [2.946, 2.609, 7.567], [0.332, 9.541, 6.135], [5.782, 9.62, 13.078], [2.288, 4.052, 7.895], [7.985, 3.82, 6.328], [8.599, 2.178, 9.282], [7.616, 2.612, 10.494], [4.647, 9.438, 7.367], [2.793, 10.249, 9.461], [0.233, 6.815, 6.113], [1.908, 10.267, 8.085], [6.268, 4.406, 8.571], [8.918, 1.454, 7.884], [4.84, 5.424, 5.963], [0.949, 3.493, 13.006], [10.433, 8.205, 8.362], [1.98, 7.796, 12.696], [6.446, 3.633, 9.954], [7.622, 9.087, 7.641], [9.135, 6.999, 10.393], [4.16, 0.255, 6.514], [5.475, 5.844, 8.538], [8.536, 3.632, 13.031], [4.175, 7.852, 7.12], [10.364, 5.351, 6.751], [8.543, 8.26, 6.588], [1.026, 4.237, 6.894], [3.14, 6.639, 12.84], [4.588, 7.333, 12.631], [4.233, 2.712, 5.37], [7.002, 1.383, 11.34], [5.255, 3.833, 5.985], [0.312, 9.736, 17.581], [6.796, 0.927, 23.11], [7.035, 2.523, 19.076], [6.799, 4.426, 23.119], [1.544, 0.925, 23.11], [0.397, 7.893, 19.489], [2.84, 9.667, 22.741], [2.939, 0.801, 19.171], [7.093, 6.285, 19.045], [9.566, 2.675, 21.35], [8.232, 0.864, 19.312], [0.696, 2.338, 17.394], [1.98, 2.221, 12.691], [9.237, 7.927, 23.162], [6.844, 6.173, 21.158], [4.41, 4.521, 17.885], [5.978, 4.398, 19.372], [6.84, 9.676, 21.152], [1.85, 6.235, 19.0], [0.444, 0.968, 19.537], [5.704, 7.934, 19.482], [4.36, 4.186, 15.91], [6.845, 2.683, 21.156], [0.45, 4.454, 19.366], [10.132, 4.427, 17.543], [1.592, 6.171, 21.158], [2.842, 2.67, 22.744], [6.796, 7.928, 23.111], [7.065, 9.742, 19.024], [8.192, 8.039, 19.134], [8.092, 9.673, 22.736], [4.312, 9.669, 21.35], [0.178, 0.924, 21.636], [8.093, 2.673, 22.74], [8.716, 1.859, 16.135], [8.093, 6.174, 22.743], [2.841, 6.168, 22.745], [0.178, 7.924, 21.637], [3.986, 7.921, 23.168], [4.346, 0.813, 17.631], [3.99, 4.419, 23.17], [0.59, 6.519, 17.337], [5.426, 7.921, 21.64], [8.331, 9.836, 17.31], [4.315, 6.171, 21.357], [9.615, 1.012, 17.787], [1.544, 7.92, 23.113], [0.181, 4.424, 21.64], [6.035, 2.275, 17.339], [1.747, 9.629, 19.024], [9.237, 0.921, 23.161], [9.564, 9.675, 21.344], [3.158, 9.495, 17.419], [3.985, 0.916, 23.163], [1.595, 2.68, 21.157], [3.477, 2.688, 17.776], [1.644, 4.488, 16.86], [5.661, 0.914, 19.508], [4.437, 7.954, 17.834], [5.432, 4.423, 21.644], [3.006, 4.517, 19.364], [1.884, 2.609, 19.067], [7.361, 2.665, 13.645], [4.317, 2.673, 21.356], [1.591, 9.672, 21.154], [9.24, 4.422, 23.164], [5.426, 0.921, 21.638], [5.736, 9.709, 17.496], [9.61, 8.016, 17.668], [1.548, 4.423, 23.118], [2.963, 7.926, 19.332], [9.565, 6.174, 21.354], [7.143, 2.573, 15.655], [9.514, 7.855, 13.158], [6.215, 0.961, 14.941], [7.045, 9.403, 15.441], [3.19, 6.2, 14.392], [7.096, 4.372, 15.748], [3.151, 9.287, 15.095], [8.848, 6.666, 14.343], [8.782, 3.112, 18.358], [5.816, 6.235, 17.476], [8.274, 5.166, 13.426], [1.489, 6.124, 15.692], [9.978, 3.006, 13.49], [6.851, 7.439, 14.038], [5.486, 5.934, 15.218], [8.308, -0.34, 13.734], [8.517, 3.535, 11.433], [2.63, 2.911, 15.643], [6.329, 0.991, 13.061], [3.307, 6.269, 17.443], [4.848, 8.1, 15.739], [8.723, 5.826, 18.083]]}, "notes_on_the_results": {"known_limit": "Where our DFT code holds a lanthanide's 4f shell in the core, it uses pslibrary's PAW files with an added f projector. That projector was set by agreement with VASP, so a repeat in VASP isn't wholly independent. "}, "run_times": ["melt and quench of 2 cells with the learned potential PET-MAD, 64 runs (166 atoms): 2,446 to 5,198 s each on 4 vCPUs (AMD EPYC, Intel Xeon).", "r²SCAN relaxation in our DFT code, 127 runs (166 atoms): 114 to 1,018 s each on 16 vCPUs (AMD EPYC, Intel Xeon).", "HSE06 single point in our DFT code, 4 runs (166 atoms): 541 to 1,932 s each on 16 vCPUs (AMD EPYC, Intel Xeon)."]}